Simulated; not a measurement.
{"formula": "SrTcO4I", "space_group": "C2/m", "property": "refractive index and optical absorption", "method": {"name": "r²SCAN+rVV10 by independent particles, moved to HSE06's gap, without excitons, local fields, phonons or spin–orbit coupling", "program": "dft", "known_error": "In our tests on 54 crystals with direct gaps over 1.2 eV, it missed the refractive index measured below the gap by 3% on average, while Abbe numbers were about a quarter too high, and absorption near the edge was often only half the measured."}, "notes": ["If p, d or f levels of I form a band edge, spin–orbit coupling mixes them, which can brighten a weak or forbidden transition, though not one that parity forbids, and can shrink the spread between polarisations.", "The onsets share the error of HSE06's gap. In our tests on 25 oxides of early transition metals to which it gave 2 to 4 eV, HSE06 missed the measured gap, mostly an edge of absorption, by 0.4 eV on average, and was usually too wide.", "Coordinates of k are in the reciprocal axes of the conventional cell.", "The remaining notes are on the crystal's structure and ground state.", "The gap in r²SCAN+rVV10 is typically 20 to 30% too narrow, by our tests.", "With spin–orbit coupling a gap in r²SCAN+rVV10 is usually too narrow, so it needn't be nearer the real one than the gap without."], "caution": "Some of these results are doubtful; see the notes after them.", "structure": {"cell": {"a": 11.392, "b": 7.416, "c": 8.568, "beta": 116.27}, "sites": [["Sr", "4i", 0.2284, 0, 0.1868], ["Tc", "4i", 0.3956, 0, 0.7253], ["O", "4i", 0.3569, 0, 0.5077], ["O", "4i", 0.4373, 0, 0.153], ["O", "8j", 0.1697, 0.3143, 0.2245], ["I", "4i", 0.0523, 0, 0.7696]], "relaxed_in": "r²SCAN+rVV10", "starting_structure": "a calculated one from the Alexandria database"}, "values": {"refractive_index_at_long_wavelengths": 2.03, "electronic_permittivity": 4.11, "refractive_index_at_589_nm": 2.26, "refractive_index_at_589_nm_by_polarisation": {"nearly perpendicular to the ab plane": 2.11, "along b": 2.31, "at 9° from a": 2.36}, "birefringence_at_long_wavelengths": 0.089, "birefringence_at_589_nm": 0.253, "abbe_number": null, "onset_of_direct_absorption_at_1_per_μm_eV": 2.25, "onset_above_band_gap_eV": 0.14, "onset_of_direct_absorption_at_10_per_μm_eV": 2.47, "direct_absorption_at_589_nm_per_μm": 0, "efficiency_of_an_ideal_solar_cell_0.5_μm_thick_by_direct_absorption_percent": 16.4}, "ground_state": {"method": "r²SCAN+rVV10", "program": "dft", "energy_above_hull_meV_per_atom": 27, "magnetic_order": "none"}, "notes_on_the_results": {"notes": ["Every transition is moved up by 0.59 eV, which makes the least direct gap 2.15 eV, as in HSE06. The band gap in HSE06 is 2.11 eV, and without phonons nothing is absorbed between the two.", "The transition across r²SCAN+rVV10's least direct gap, at the zone-boundary point k = (1, 0, 0), is forbidden or nearly so: its Kane energy 2|p|²/m is under 0.01 eV. The first transition at that point whose mean Kane energy is 1 eV or more lies 2.88 eV higher.", "Some polarisation reaches 1 per μm at 2.21 eV, and at 2.40 eV all of them do, a spread of 0.18 eV. The first polarisation lies at 24° from a and the last at 50° from c, 90° apart.", "Up to 9 eV, the mean ε₂, smoothed by 0.1 eV, has 5 peaks, of which the lowest in energy and the most prominent are 2.8 at 2.9 eV, 7.6 at 5.0 eV, 5.4 at 7.2 eV and 5.1 at 7.8 eV.", "The mean index rises by 0.1310 from 656 to 486 nm, for an Abbe number of 9.7, which doesn't count, since the crystal absorbs at or near those wavelengths.", "Sunlight (AM1.5G) offers 12.3 mA/cm² above the band gap of 2.11 eV, of which a film 500 nm thick on a mirror, with no reflection at its front, absorbs 9.8. With only the radiative loss of a perfect absorber with that gap, a film's efficiency would be 16.4%.", "Spin–orbit coupling, which is left out, narrows the least direct gap by 0.16 eV, and may move the onsets by as much. The absorption at 589 nm could then be much stronger.", "The remaining notes are on the crystal's structure and ground state.", "The crystal's relaxation moved far from the starting structure."]}, "run_times": {"this_property": ["HSE06 single point with band energies (14 atoms, 36 k-points, bands at 4 k-points): 41 s on 16 vCPUs (Intel Xeon).", "r²SCAN+rVV10 single point with independent-particle optics (14 atoms, 48 k-points, 147 bands, k·p interpolation between the k-points): 2.8 min on 4 vCPUs (Intel Xeon).", "r²SCAN+rVV10 single point with independent-particle optics (14 atoms, 48 k-points, 1 k-point for the optics, 44 empty bands): 97 s on 4 vCPUs (Intel Xeon).", "Together these used 28 vCPU-minutes."]}}